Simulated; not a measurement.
{"formula": "Ti2Fe2CoPtAl2", "space_group": "P-4m2", "property": "magnetic moments under pressure", "method": {"name": "r²SCAN, from cells of slightly less and more volume with the shape and atoms relaxed, at 0 K", "program": "dft", "known_error": "In our tests of r²SCAN on three strongly magnetic metals, the net moment's fall with pressure was within 12% of the measured one in two of them, but three times too small in YFe₂, and in 29 crystals whose d ln m/d ln V was 1 or more, another meta-GGA found no magnetic order in half, and typically differed by a factor of two in the rest."}, "notes": ["The values leave out spin–orbit coupling.", "The remaining notes are on the crystal's structure and ground state.", "r²SCAN puts the magnetic metals Cr, Fe and Co too low in energy beside many of their compounds, so one that has been made can seem unstable, most of all where that element is among its competing phases.", "r²SCAN can give a metal moments that are too large, or that the real one lacks, and can choose the wrong order."], "caution": "Some of these results are doubtful; see the notes after them.", "values": {"log_moment_slope_with_log_volume": 5.59, "hydrostatic_bulk_modulus_GPa": 145}, "structure": {"cell": {"a": 4.172, "c": 5.987}, "sites": [["Ti", "2g", 0, 0.5, 0.2366], ["Fe", "1a", 0, 0, 0], ["Fe", "1c", 0.5, 0.5, 0.5], ["Co", "1b", 0.5, 0.5, 0], ["Pt", "1d", 0, 0, 0.5], ["Al", "2g", 0, 0.5, 0.7585]], "relaxed_in": "r²SCAN", "starting_structure": "a calculated one from the Open Quantum Materials Database"}, "ground_state": {"method": "r²SCAN", "program": "dft", "energy_above_hull_meV_per_atom": 9, "magnetic_order": "antiferromagnetic"}, "notes_on_the_results": {"notes": ["With 2% less and more volume (steps of 0.02 in ln V), and the shape and atoms relaxed, in the same magnetic order, the pressure changes by +3.23 and −2.59 GPa, which is a bulk modulus of 145 GPa. Each 1% of volume changes a by 0.37% and c by 0.26%.", "The integral of the spin density's size, which is 0.59 μB per atom, changes by −9.93% when squeezed and by +12.43% when stretched, so d ln m/d ln V is 5.59.", "Its elastic constants didn't settle whether the structure is mechanically stable, and these results are for it with its symmetry kept.", "The remaining notes are on the crystal's structure and ground state.", "In its magnetic order, a distortion strains the crystal by up to 0.9%, which is averaged out in the structure that is given."]}, "run_times": {"this_property": ["r²SCAN relaxation in a fixed cell, 8 runs (16 atoms, 432 k-points, spin-polarised): from 81 s (2 steps) to 2.2 min (4 steps) on 16 vCPUs (AMD EPYC), summing to 14 min."]}}